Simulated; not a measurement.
{"formula": "Sr4V2O9", "space_group": "P-3c1", "property": "large polarons", "method": {"name": "r²SCAN, by Fröhlich's model and Feynman's solution of it, from the band masses, the Born charges and the vibrations at Γ", "program": "dft", "known_error": "In our tests on six simple semiconductors and halides, the electrons' coupling lay within 20% of the value that follows from measurements in five (listed by Devreese, arXiv:cond-mat/0004497) and was half of it in CuCl (whose measured phonon we took from memory), and holes, edges of d or f bands and compounds of Pb, Bi or Po weren't tested."}, "notes": ["Masses are in electron masses, at the polar phonons' energy from each band edge, and α is the Fröhlich coupling. The model leaves out short-range forces, which can trap a carrier whatever its α.", "The remaining notes are on the crystal's structure and ground state.", "In our tests on thirteen oxides of pentavalent V, the gap in r²SCAN was from 13% narrower than the measured one to 30% wider, and more often wider."], "caution": "Some of these results are doubtful; see the notes after them.", "structure": {"cell": {"a": 5.773, "c": 14.731}, "sites": [["Sr", "4d", "1/3", "2/3", 0.035], ["Sr", "4d", "1/3", "2/3", 0.2995], ["V", "4c", 0, 0, 0.1499], ["O", "6f", 0.243, 0, 0.25], ["O", "12g", 0.0472, 0.2957, 0.9062]], "relaxed_in": "r²SCAN", "starting_structure": "a guess, made by putting other elements into a known structure and scaling its cell"}, "values": {"electron_frohlich_coupling": null, "electron_polaron_binding_meV": null, "electron_polaron_mass_m_e": null, "hole_frohlich_coupling": null, "hole_polaron_binding_meV": null, "hole_polaron_mass_m_e": null, "mean_longitudinal_polar_phonon_meV": null}, "ground_state": {"method": "r²SCAN", "program": "dft", "energy_above_hull_meV_per_atom": 233, "magnetic_order": "none"}, "notes_on_the_results": {"notes": ["A vibration at Γ is imaginary, at 61i cm⁻¹, so the crystal would distort. That vibration's kinetic energy is 43% V, 30% Sr and 28% O.", "ε∞ is 4.28. What follows is for the undistorted crystal, and leaves out any vibration that stays imaginary with the long wave's own field. By the others, 1/ε∞ − 1/ε₀, as a mean over directions, is 0.205. The longitudinal polar modes that screen most lie between 11 and 92 meV. One mean stands for them only roughly. Of all this, only ε∞ counts as a value.", "Electrons, at M: the conductivity mass is 7.8, and α uses ⟨√m⟩² = 14. Summed over the polar modes, α is 14.60, and with a mean phonon of 44 meV the length √(ħ/2mω) is 2.5 Å. The polaron is bound by 1130 meV, and its mass is 4100. By direction and band, the masses run from about 5.5 to 21 or more, so one mass stands for them only roughly. The polaron's binding and mass are unsure, since so strongly coupled a carrier may well trap itself and hop, which a large polaron's model doesn't describe. None of these numbers for the electrons counts as a value, since the crystal would distort.", "Holes, at Γ: their bands are flat in some direction, so they have no mass, and the model doesn't apply."]}, "run_times": {"this_property": ["r²SCAN DFPT Γ-point phonons, permittivity and Born charges with their ground state (30 atoms, 50 k-points, further k-points of its own for the field's response): 2.3 min on 16 vCPUs (AMD EPYC).", "r²SCAN single point with band energies, 2 runs (30 atoms, 36 k-points): 18 s (bands at 56 k-points) and 25 s (bands at 98 k-points) on 16 vCPUs (AMD EPYC).", "r²SCAN single point with band energies, 2 runs (30 atoms, 36 k-points, bands at 6 k-points): 14 s each on 4 vCPUs (AMD EPYC).", "Together these used 50 vCPU-minutes."]}}